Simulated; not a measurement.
{"formula": "Nb2Ru", "space_group": "P-3m1", "property": "plasma frequency and Fermi velocity", "method": {"name": "r²SCAN", "program": "The DFT code and BoltzTraP2 26.3.1", "known_error": "In our tests on 28 metals, its plasma frequencies missed the measured ones by 13% in the median and were mostly too high, most of all in the magnets Fe and FeSn, at 1.7 and 2.6 times the measured."}, "notes": ["BoltzTraP2 interpolated the bands from 606 irreducible k-points. The sums over the Fermi surface are at 300 K, without spin–orbit coupling. The plasma frequency is Drude's, unscreened. All electrons are taken to have one mean free path λ, which isn't calculated. Correlations that make electrons heavier are left out."], "values": {"plasma_frequency_eV": 5.04, "rms_fermi_velocity_1e5_m_per_s": 6.03, "resistivity_times_mean_free_path_1e-16_ohm_m2": 12.3, "lowest_plasma_frequency_eV": 4.81, "highest_plasma_frequency_eV": 5.46, "resistivity_times_mean_free_path_along_best_axis_1e-16_ohm_m2": 10.0, "resistivity_times_mean_free_path_along_worst_axis_1e-16_ohm_m2": 13.9}, "structure": {"cell": {"a": 4.529, "c": 5.524}, "sites": [["Nb", "1a", 0, 0, 0], ["Nb", "1b", 0, 0, 0.5], ["Nb", "2d", "1/3", "2/3", 0.1674], ["Ru", "2d", "1/3", "2/3", 0.6627]], "relaxed_in": "r²SCAN", "starting_structure": "a calculated one from the Open Quantum Materials Database"}, "ground_state": {"method": "r²SCAN", "program": "dft", "energy_above_hull_meV_per_atom": 0, "magnetic_order": "none"}, "notes_on_the_results": {"notes": ["The plasma frequency is 4.81 eV in the ab plane and 5.46 along c, with a root mean square of 5.04.", "The resistivity times λ is 13.9 × 10⁻¹⁶ Ω m² in the ab plane and 10.0 along c, with a harmonic mean of 12.3."]}, "run_times": {"this_property": ["r²SCAN single point with band energies, 4 runs (6 atoms, 525 k-points): from 7 s (bands at 102 k-points) to 17 s (bands at 320 k-points) on 4 vCPUs (AMD EPYC), summing to 48 s.", "r²SCAN single point with band energies (6 atoms, 525 k-points, bands at 606 k-points): 9 s on 16 vCPUs (AMD EPYC).", "BoltzTraP2, band interpolation and Boltzmann transport, 3 runs (6 atoms, 5 bands): from 8 s (102 irreducible k-points) to 9 s (606 irreducible k-points) on 4 vCPUs (Intel Xeon), summing to 26 s.", "Together these used 7.3 vCPU-minutes."]}}